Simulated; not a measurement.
{"formula": "LaNi2Ge2", "space_group": "I4/mmm", "property": "phonon spectrum", "method": {"name": "harmonic phonons by finite displacements in r²SCAN", "program": "Our DFT code for the forces and phonopy 4.13 for the interpolation, with our own scripts for the force constants and sums", "known_error": "In our tests of r²SCAN, 11 of 136 crystals with a measured structure had an imaginary mode, and in 7 crystals whose lowest mode was at 20i to 73i cm⁻¹, VASP's lay within 9 cm⁻¹ of it."}, "notes": ["The electrons are smeared by 0.15 eV, which weakens any anomaly that comes from the Fermi surface.", "The zone's boundary is listed only where a wave doubles the cell.", "The k-points can move a metal's low modes far: in our tests a denser mesh raised one by half in one metal, and made a large imaginary one real in another.", "A negative frequency is an imaginary one.", "Wavevectors q are in the reciprocal axes of the conventional cell."], "caution": "Some of these results are doubtful; see the notes after them.", "values": {"has_imaginary_modes": null, "highest_frequency_cm-1": 237, "optical_frequencies_at_gamma_cm-1": [34, 34, 129, 129, 130, 160, 187, 215, 235, 235, 236, 236], "frequencies_at_zone_boundary_cm-1": {"q = (0, 0, 1)": [27, 27, 91, 91, 99, 104, 104, 123, 163, 164, 208, 236, 236, 236, 236], "q = (1/2, 0, 1/2)": [36, 37, 86, 90, 94, 115, 135, 142, 144, 204, 209, 213, 213, 231, 233], "q = (1/2, 1/2, 0)": [77, 102, 104, 107, 114, 117, 123, 173, 174, 196, 201, 210, 216, 219, 224]}, "dispersion_cm-1": {"(ζ, 0, 0)": {"ζ = 0": [0, 0, 0, 34, 34, 129, 129, 130, 160, 187, 215, 235, 235, 236, 236], "ζ = 1/4*": [34, 35, 45, 91, 92, 116, 120, 122, 160, 189, 210, 226, 231, 233, 235], "ζ = 1/2": [31, 43, 88, 91, 94, 115, 135, 142, 145, 205, 206, 213, 215, 230, 233], "ζ = 3/4*": [17, 75, 79, 79, 88, 109, 113, 140, 160, 179, 206, 223, 232, 234, 234], "ζ = 1": [27, 27, 91, 91, 99, 104, 104, 123, 163, 164, 208, 236, 236, 236, 236]}, "(ζ, ζ, 0)": {"ζ = 0": [0, 0, 0, 34, 34, 129, 129, 130, 160, 187, 215, 235, 235, 236, 236], "ζ = 1/24*": [-7, 14, 21, 35, 41, 127, 129, 129, 161, 187, 215, 235, 235, 235, 235], "ζ = 1/8*": [28, 41, 47, 59, 69, 120, 125, 128, 162, 185, 213, 231, 233, 234, 235], "ζ = 1/4": [65, 74, 88, 88, 102, 113, 121, 125, 168, 181, 208, 223, 228, 230, 233], "ζ = 3/8*": [81, 95, 96, 100, 120, 121, 126, 139, 173, 188, 209, 214, 216, 225, 227], "ζ = 1/2": [77, 102, 104, 107, 114, 117, 123, 173, 174, 196, 201, 210, 216, 219, 224]}, "(0, 0, ζ)": {"ζ = 0": [0, 0, 0, 34, 34, 129, 129, 130, 160, 187, 215, 235, 235, 236, 236], "ζ = 1/6*": [-7, -7, 24, 40, 40, 128, 128, 129, 161, 185, 215, 235, 235, 236, 236], "ζ = 1/4": [-5, -5, 36, 46, 46, 127, 127, 128, 161, 183, 214, 235, 235, 236, 236], "ζ = 1/2": [17, 17, 64, 64, 68, 120, 120, 123, 162, 177, 211, 235, 235, 237, 237], "ζ = 3/4*": [25, 25, 80, 80, 91, 111, 111, 121, 162, 168, 209, 235, 235, 237, 237], "ζ = 1": [27, 27, 91, 91, 99, 104, 104, 123, 163, 164, 208, 236, 236, 236, 236]}}, "density_of_states": {"bin_width_cm-1": 20, "percent_of_modes": [0, 3, 5, 7, 11, 15, 10, 5, 5, 5, 15, 20], "percent_imaginary": "<0.1"}, "mean_frequency_cm-1": null, "zero_point_energy_meV_per_atom": null, "vibrational_entropy_J_per_K_mol_atoms": null, "isochoric_heat_capacity_J_per_K_mol_atoms": null}, "structure": {"cell": {"a": 4.18, "c": 9.919}, "sites": [["La", "2a", 0, 0, 0], ["Ni", "4d", 0, 0.5, 0.25], ["Ge", "4e", 0, 0, 0.3637]], "relaxed_in": "r²SCAN", "starting_structure": "a calculated one from the Materials Project"}, "ground_state": {"method": "r²SCAN", "program": "our DFT code", "energy_above_hull_meV_per_atom": 0, "magnetic_order": "none"}, "notes_on_the_results": {"notes": ["The force constants are from frozen waves at 10 distinct wavevectors, on a superlattice that is at least 11 Å across. The softest waves were calculated again with more k-points. One more wave was calculated, where the interpolation was imaginary.", "It isn't settled whether any mode is imaginary. The lowest calculated mode is 5i cm⁻¹ at q = (0, 0, 1/4). That mode's stiffness is within the calculation's noise of zero. It has 41% of its kinetic energy on Ni, 37% on Ge and 22% on La, and moves the atoms mostly perpendicular to c. Ni moves furthest.", "The sums over the modes don't count as values, since they need every mode to be real, which is in doubt. With every imaginary mode taken as a real one of the same size, the sums over the zone give a mean frequency of 148 cm⁻¹, a zero-point energy of 27.6 meV per atom, and at 298 K an entropy of 36.8 and a heat capacity of 23.7 J/(K·mol of atoms).", "The dispersion's lines are in the reciprocal axes of the conventional cell, and run from Γ up to the wave that doubles the primitive cell. A point with * is interpolated, which is least sure for the lowest branches, and can make a real mode imaginary. A mode with * that lies below the lowest calculated one may be the interpolation's own error. Here the interpolation may well make the lowest modes too soft."]}, "run_times": {"this_property": ["Our DFT code, r²SCAN single point (5 atoms, 1,152 k-points): 13 s on 4 vCPUs (AMD EPYC).", "Our DFT code, r²SCAN single point, 40 runs: from 17 s (5 atoms, 1,152 k-points) to 2.9 min (40 atoms, 144 k-points) on 16 vCPUs, summing to 44 min.", "phonopy, phonon spectrum and thermal properties from given force constants (5 atoms): 2 s on 4 vCPUs (Intel Xeon).", "phonopy, phonon density of states from given force constants (5 atoms): 2 s on 4 vCPUs (Intel Xeon).", "phonopy, phonon dispersion from given force constants (5 atoms): 2 s on 4 vCPUs (Intel Xeon).", "Together these used 12 vCPU-hours."]}}